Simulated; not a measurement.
{"formula": "UPtGa", "space_group": "P-62m", "property": "a calculation that gave no result", "of": {"calculation": "the Boltzmann equation for a magnet"}, "method": {"name": "An attempt at harmonic phonons and their coupling to each spin's electrons by linear response in PBEsol, without spin–orbit coupling, and then at the Boltzmann equation", "program": "dft"}, "notes": ["The remaining notes are on the crystal's structure and ground state.", "A partly filled 5f shell has several states in r²SCAN, and a calculation can end in one that is up to 0.1 eV per atom above the lowest, with another gap and another ranking of the magnetic orders. In our tests, r²SCAN's volumes for metals with moments on uranium ran from 4% too small to 7% too large.", "DFT can miss strong correlation in the 5f bands of uranium, so the real states at the Fermi level may be quite different.", "r²SCAN can give a metal moments that are too large, or that the real one lacks, and can choose the wrong order."], "caution": "The crystal's structure or ground state is in some doubt; see the notes after the results.", "structure": {"cell": {"a": 7.134, "c": 4.067}, "sites": [["U", "3f", 0.4185, 0, 0], ["Pt", "1a", 0, 0, 0], ["Pt", "2d", "1/3", "2/3", 0.5], ["Ga", "3g", 0.759, 0, 0.5]], "relaxed_in": "r²SCAN", "starting_structure": "a calculated one from the Materials Project"}, "ground_state": {"method": "r²SCAN", "program": "dft", "energy_above_hull_meV_per_atom": 0, "magnetic_order": "antiferromagnetic"}, "notes_on_the_results": {"notes": ["No value is given. The calculation needed more memory than a run is given here. For the linear response, the crystal was first relaxed again in PBEsol, where its volume is 5.7% smaller and its cell's proportions change by 4%. The moments within its atoms' spheres are 22% below the ground state's. PBEsol treats the f electrons of U as ordinary band electrons, which is wrong where they are nearly localised.", "The remaining notes are on the crystal's structure and ground state.", "The ground state's moments on uranium are the spins alone, without the orbital moments that spin–orbit coupling brings. The real moments on uranium, and their order, may be quite different, and in many such metals they vanish.", "In its magnetic order, a distortion shifts atoms by up to 0.02 Å, which is averaged out in the structure that is given."]}, "run_times": {"this_calculation": ["PBEsol single point (18 atoms, 32 k-points, spin-polarised): 30 s on 4 vCPUs (AMD EPYC).", "PBEsol single point (18 atoms, 288 k-points, spin-polarised): 48 s on 16 vCPUs (AMD EPYC).", "PBEsol relaxation (18 atoms, 135 k-points, spin-polarised, 10 steps): 4.5 min on 16 vCPUs (AMD EPYC).", "PBEsol DFPT electron–phonon coupling with its ground state and Boltzmann resistivity, out of memory (18 atoms, 243 k-points, 9-point q-mesh, spin-polarised): 4.7 h on 60 vCPUs (Intel Xeon).", "Together these used 285 vCPU-hours."]}}